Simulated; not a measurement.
{"fragment": "F", "formula": "F", "face": "PtSi(011)", "about": "Part of a network of reactions for the thermal atomic layer deposition of PtSi on itself. The slab was cut from the crystal at rev-vdW-DF2's lattice (a = 5.657, b = 3.626, c = 5.967 Å), and is 8.2 Å thick, with its lowest 50% of atoms held and Si outermost. In rev-vdW-DF2 it had the lowest surface energy of 37 endings of 9 low-index faces that aren't polar, each in its smallest cell, at chemical potentials midway between those of the film's equilibria with its two neighbouring solids. In rev-vdW-DF2's tests of this slab with Cl, CO and an adatom, a finer k-mesh than the energies' moved an energy of adsorption by up to 0.02 eV (1.4%), and more held layers by 0.11 eV (9.7%), where the percentages are of those energies' mean size.", "method": "Plane-wave PAW DFT. rev-vdW-DF2 made the structures and vibrations, from starts that learned potentials proposed, and r²SCAN+rVV10, optB88-vdW and RPBE are single points on those structures. optB88-vdW is close kin to rev-vdW-DF2, so their agreement shows little, and RPBE has no dispersion, so it binds large fragments too weakly. A star marks what is adsorbed. Each fragment is alone in its cell on a clean face, where a film that grows is crowded and rough. Energies are electronic, with no zero-point energy unless they say so. The slab is Pt48Si48, with its lowest 48 atoms held, in a cell of 1.58 nm² by 22.5 Å, with a dipole correction. Its k-mesh is 2×2 shifted for structures and 2×2 shifted for energies, which are extrapolated from a Gaussian smearing of 0.2 eV. Each energy had a search for lower electronic states. rev-vdW-DF2's also tested for a magnet, and the other methods have spin only where it found one. Free molecules and solids were relaxed in rev-vdW-DF2 too, in cells and meshes of their own, and each method has one cutoff for them and the slab. Atoms count as bonded within 1.22 times the sum of their covalent radii plus 0.1 Å, and hollows of different stacking aren't told apart. Wavenumbers are with the slab held still, so by the reduced mass the stretch of a bond to one of its atoms is too low, by up to about half where that atom is much the lighter.", "search": "The learned potential PET-MAD relaxed 32 starts, which were made by docking it at random sites. Another learned potential relaxed 48 more starts. DFT relaxed 1 of the proposed structures.", "known_errors": ["Against 9 binding energies of H, O and small molecules on Ru, Rh and Ir, derived from measurements, the mean absolute error was 0.33 eV (29% of the mean size) in rev-vdW-DF2, 0.49 (43%) in r²SCAN+rVV10, 0.33 (29%) in optB88-vdW and 0.29 (25%) in RPBE. In rev-vdW-DF2, all of them were too strong. RPBE's error is mostly that of NH₃ and two alkanes, which it binds too weakly or not at all. In rev-vdW-DF2, 7 differences between them of over 0.2 eV (0.61 on average) were 25% off, and 100% had the right sign. So rev-vdW-DF2 missed our pass mark (0.2 eV and 25%, with differences under 50% off and 85% right in sign). Trends between faces are barely tested. No measured case had a halogen, a precursor or a large ligand, or was on Mo or a compound.", "A random 75 early fragments were searched again, about three times as hard and from another seed. In rev-vdW-DF2 that found a state over 0.1 eV lower (3% of a mean formation energy) in 6 of them, by at most 0.8 eV. The larger ones among them had had about 50 to 65 starts on PET-MAD, where later ones have 112."], "adsorption_energy_eV": {"reaction": "F(g) → F*", "unpaired_electrons_in_the_gas": 1, "rev-vdW-DF2": -5.69, "r²SCAN+rVV10": -5.71, "optB88-vdW": -5.66, "RPBE": -5.3, "range": "0.41 eV, 7% of their mean size (0.05 eV without RPBE)", "signs": "agree"}, "formation_energy_eV": {"reaction": "HF(g) → F* + 0.5 H2(g)", "rev-vdW-DF2": -1.8, "r²SCAN+rVV10": -2.03, "optB88-vdW": -1.86, "RPBE": -1.62, "range": "0.41 eV, 22% of their mean size (0.23 eV without RPBE)", "signs": "agree"}, "desorption": {"about": "Whole, by detailed balance with an ideal gas, assuming that every collision sticks with no barrier, on 15 sites a nm². It may react sooner. The adsorbate's atoms vibrate harmonically on a rigid slab, with imaginary modes and those under 50 cm⁻¹ raised to that, which understates the entropy of what is loosely bound.", "°C": [200, 300, 400], "rev-vdW-DF2_zero_point_change_on_adsorbing_eV": 0.06, "free_energy_of_adsorption_at_10_Pa_eV": {"rev-vdW-DF2": [-4.66, -4.45, -4.24], "r²SCAN+rVV10": [-4.68, -4.47, -4.26], "optB88-vdW": [-4.63, -4.42, -4.21], "RPBE": [-4.27, -4.06, -3.86]}, "log10_rate_constant_per_s": {"rev-vdW-DF2": [-45.4, -34.9, -27.6], "r²SCAN+rVV10": [-45.6, -35.1, -27.7], "optB88-vdW": [-45.0, -34.6, -27.3], "RPBE": [-41.3, -31.5, -24.7], "range": [4.3, 3.6, 3.0], "range_without_RPBE": [0.6, 0.5, 0.4]}}, "in_rev-vdW-DF2": {"bonded": "F to 1 Si", "bonds_to_the_slab_Å": {"F1–Si(s)": [1.61]}, "bader_charge_e": -0.85, "work_function_eV": {"clean": 5.07, "with_it": 5.19}, "largest_move_of_a_slab_atom_Å": 0.08, "wavenumbers_cm-1": "129 151 641", "structure_Å": "F1 0.00 0.00 1.51; Si(s) -0.23 0.16 -0.08"}, "run_times": ["a search for a fragment's poses with the learned potential PET-MAD (97 atoms): 52 s on 16 vCPUs (AMD EPYC).", "relaxations with a learned potential, and not DFT (97 atoms): 4 s on one shared H100.", "rev-vdW-DF2 relaxation of a slab, 2 runs (96 to 97 atoms): 43 to 76 s each on 16 vCPUs (AMD EPYC).", "rev-vdW-DF2 single point on a slab, with a search for lower electronic states, 3 runs (96 to 97 atoms): 43 to 795 s each on 16 vCPUs (AMD EPYC, Intel Xeon).", "r²SCAN+rVV10 single point on a slab, with a search for lower electronic states, 2 runs (96 to 97 atoms): 204 to 301 s each on 16 vCPUs (AMD EPYC, Intel Xeon).", "optB88-vdW single point on a slab, with a search for lower electronic states, 2 runs (96 to 97 atoms): 54 to 104 s each on 16 vCPUs (AMD EPYC, Intel Xeon).", "RPBE single point on a slab, with a search for lower electronic states, 2 runs (96 to 97 atoms): 28 to 36 s each on 16 vCPUs (AMD EPYC).", "rev-vdW-DF2 force constants of an adsorbate by finite differences in the DFT code (97 atoms): 868 s on 16 vCPUs (Intel Xeon)."]}